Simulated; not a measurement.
{"formula": "LiVCoGa", "space_group": "F-43m", "property": "refractive index and optical absorption", "method": {"name": "r²SCAN by independent particles, moved to HSE06's gap, without excitons, local fields, phonons or spin–orbit coupling", "program": "dft", "known_error": "In our tests on 54 crystals with direct gaps over 1.2 eV, it missed the refractive index measured below the gap by 3% on average, while Abbe numbers were about a quarter too high, and absorption near the edge was often only half the measured."}, "notes": ["The onsets share the error of HSE06's gap. In our tests on eight compounds of Cr, Fe, Co or Ni without moments, HSE06's gap was always wider than the measured one, by 0.5 to 2.3 eV, about as much as it lay above plain r²SCAN's.", "The remaining notes are on the crystal's structure and ground state.", "r²SCAN puts the magnetic metals Cr, Fe and Co too low in energy beside many of their compounds, so one that has been made can seem unstable, most of all where that element is among its competing phases.", "In an intermetallic compound, boride, carbide or silicide of a transition metal, the gap in r²SCAN can be too wide as well as too narrow."], "caution": "Some of these results are doubtful; see the notes after them.", "values": {"refractive_index_at_long_wavelengths": 5.2, "electronic_permittivity": 27.1, "refractive_index_at_589_nm": 5.48, "abbe_number": null, "onset_of_direct_absorption_at_1_per_μm_eV": 1.37, "onset_above_band_gap_eV": 0.02, "onset_of_direct_absorption_at_10_per_μm_eV": 1.6, "direct_absorption_at_589_nm_per_μm": 120, "efficiency_of_an_ideal_solar_cell_0.5_μm_thick_by_direct_absorption_percent": 32.8}, "structure": {"cell": {"a": 5.696}, "sites": [["Li", "4a", 0, 0, 0], ["V", "4c", 0.25, 0.25, 0.25], ["Co", "4b", 0.5, 0.5, 0.5], ["Ga", "4d", 0.75, 0.75, 0.75]], "relaxed_in": "r²SCAN", "starting_structure": "a calculated one from the Alexandria database"}, "ground_state": {"method": "r²SCAN", "program": "dft", "energy_above_hull_meV_per_atom": 66, "magnetic_order": "none"}, "notes_on_the_results": {"notes": ["Every transition is moved up by 0.30 eV, which makes the least direct gap 1.35 eV, as in HSE06. That is also its band gap.", "The transition across r²SCAN's least direct gap, at W, is weak: its Kane energy 2|p|²/m is 0.23 eV, as a mean over polarisations. The first transition at that point whose mean Kane energy is 1 eV or more lies 0.20 eV higher.", "Up to 8 eV, the mean ε₂, smoothed by 0.1 eV, has peaks of 70 at 1.9 eV, 21 at 3.1 eV and 8.2 at 6.8 eV.", "Light of 589 nm lies above the direct gap, so the index there is the real part of a complex one, which we haven't tested and which can change fast with the wavelength. The index doesn't rise from 656 nm to 486, where it is 7.47 and 2.13, so it has no Abbe number.", "Sunlight (AM1.5G) offers 34.8 mA/cm² above the band gap of 1.35 eV, of which a film 500 nm thick on a mirror, with no reflection at its front, absorbs 33.9. With only the radiative loss of a perfect absorber with that gap, a film's efficiency would be 32.8%."]}, "run_times": {"this_property": ["HSE06 single point with band energies (4 atoms, 7×7×7 k-mesh, bands at 5 k-points): 14 s on 16 vCPUs (Intel Xeon).", "r²SCAN single point with independent-particle optics (4 atoms, 9×9×9 k-mesh, 45 bands, k·p interpolation between the k-points): 26 s on 4 vCPUs (Intel Xeon).", "r²SCAN single point with independent-particle optics (4 atoms, 9×9×9 k-mesh, 1 k-point for the optics, 16 empty bands): 9 s on 4 vCPUs (Intel Xeon).", "Together these used 6.1 vCPU-minutes."]}}